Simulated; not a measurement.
{"formula": "SrSiN2", "space_group": "P2_1/c", "property": "point defect", "of": {"defect": "Li on Sr's site"}, "method": {"name": "DD-RSH-CAM supercell at one k-point, with the atoms held where r²SCAN left them after a search in PBEsol, and corrected for its size", "program": "VASP 6.6.1, with our DFT code for the band gap and the permittivities, and pydefect 0.10.1 for the correction", "known_error": "Four deep acceptors' levels were 0.4 to 1.2 eV deeper than measured."}, "notes": ["Charges from +1 to −1 were calculated, in a supercell of 64 atoms whose images lie 9.6 Å apart. There, at one mean-value k-point, away from Γ, VASP relaxed seven defect structures with PBEsol, and then, with r²SCAN, the best at each charge that the defect held. A relaxation stops, often at its first step in the second functional, once it is predicted to gain under 4 meV more in the first or 8 meV in the second, and that gain is counted. One that runs out of steps may have up to 50 meV left. The size correction (after Kumagai and Oba) uses a static permittivity of 13.7 to 16.0 by axis.", "The remaining notes are on the crystal's structure and ground state.", "The gap in r²SCAN is typically 20 to 30% too narrow, by our tests."], "caution": "Some of these results are doubtful; see the notes after them.", "values": {"host_band_gap_eV": 4.84, "stable_charges": [0, -1], "further_charges_may_be_stable": true, "transition_levels": [{"charges": "0/-1", "above_valence_band_eV": 0.74, "below_conduction_band_eV": 4.1}]}, "structure": {"cell": {"a": 5.995, "b": 7.273, "c": 5.509, "beta": 113.49}, "sites": [["Sr", "4e", 0.1617, 0.0707, 0.3241], ["Si", "4e", 0.3926, 0.6413, 0.4343], ["N", "4e", 0.2819, 0.7274, 0.1188], ["N", "4e", 0.2932, 0.0899, 0.9162]], "relaxed_in": "r²SCAN", "starting_structure": "a measured one from the Crystallography Open Database"}, "ground_state": {"method": "r²SCAN", "program": "our DFT code", "energy_above_hull_meV_per_atom": 0, "magnetic_order": "none"}, "notes_on_the_results": {"notes": ["VASP then ran DD-RSH-CAM on two of the defect's structures and on the perfect cell, with the atoms held. Those are the states that were stable in r²SCAN or might become so, and the hybrid hasn't tested any other charge. The valence-band top is the perfect cell's highest level, moved by r²SCAN's step from its k-point to the true top, and the gap of 4.8 eV is DD-RSH-CAM's by our DFT code. DD-RSH-CAM's share of exact exchange falls from 100% at short range to 23% at long range, which is the inverse of the crystal's electronic permittivity, and is half way between at 0.3 Å.", "As the Fermi level rises through the gap, the defect's charge goes from 0 to −1. (0/−1) lies 0.74 eV above the valence-band top and 4.10 eV below the conduction-band bottom. No positive state was found to be stable in the gap (but no starting structure put a second hole into the first one's distortion).", "Counting from the valence-band top, the study from r²SCAN's energies, in HSE06's gap of 4.1 eV, has (0/−1) at 0.50 eV. That puts (0/−1) 3.58 eV below HSE06's conduction-band bottom. That study's energy at a charge of 0 isn't plain r²SCAN's, whose self-interaction tends to spread a carrier. The trapped hole's energy is taken from its orbital, as calculated in the same structure without that carrier.", "At a charge of −1, it has 2 N at 1.98 to 2.08 Å and 1 Si at 3.12 Å, where Sr had 7 N at 2.58 to 3.04 Å and 1 Si at 3.09 Å (of which 5 N are now 3.25 to 3.61 Å away), and lies 0.9 Å off the site. At a charge of 0, with one unpaired electron and 47% of the atoms' spin on one N, it has 3 N at 1.99 to 3.17 Å and 1 Si at 3.02 Å, where Sr had 7 N at 2.58 to 3.04 Å and 1 Si at 3.09 Å (of which 4 N are now 3.22 to 3.72 Å away), and lies 1.0 Å off the site.", "At a charge of 0, DD-RSH-CAM leaves a force of 1.1 eV/Å, net of any in the perfect cell, on an atom, so that state might gain up to some tenths of an eV by relaxing. With self-interaction taken out, the study in r²SCAN traps a hole 0.50 eV from the valence-band top, at a charge of 0. Methods can differ by half an eV or more on such a carrier, even on one structure.", "Places off the site weren't searched at a charge of −1, and so small an ion may lie lower at one. Only the nearest neighbours are listed, so longer bonds may be left out."]}, "run_times": {"this_property": ["Our DFT code, r²SCAN DFPT permittivity and Born charges with their ground state (16 atoms, 48 k-points, further k-points of its own for the field's response): 12 s on 16 vCPUs (AMD EPYC).", "Our DFT code, RPA@r²SCAN dielectric matrix at one q-point with its ground state (16 atoms, 4 k-points, 919 empty bands, 150 eV screening cutoff): 19 s on 16 vCPUs (AMD EPYC).", "Our DFT code, DD-RSH-CAM single point (16 atoms, 24 k-points): 33 s on 16 vCPUs (AMD EPYC).", "Our DFT code, DD-RSH-CAM's screened stand-in single point with band energies (16 atoms, 24 k-points, bands at 3 k-points): 80 s on 16 vCPUs (Intel Xeon).", "Our DFT code, r²SCAN single point (16 atoms, 48 k-points): 7 s on 4 vCPUs (AMD EPYC).", "Our DFT code, HSE06 single point with band energies (16 atoms, 24 k-points, bands at 3 k-points): 47 s on 16 vCPUs (AMD EPYC).", "Our DFT code, r²SCAN single point with band energies (16 atoms, 90 k-points, bands at 4 k-points): 13 s on 4 vCPUs (AMD EPYC).", "Our DFT code, r²SCAN DFPT Γ-point phonons, permittivity and Born charges with their ground state (16 atoms, 48 k-points, further k-points of its own for the field's response): 28 s on 16 vCPUs (AMD EPYC).", "pydefect, finite-size charge corrections, 17 runs: 2 to 4 s each on 4 vCPUs (AMD EPYC), summing to 43 s.", "Its runs, timed or not, include those on the perfect crystal, and the semilocal search for the defect's structures."]}}